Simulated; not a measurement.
{"material": "amorphous Sn₆₅Si₂₅In₁₀ oxide", "nominal_atomic_percent": {"In": 3.39, "O": 66.1, "Si": 8.47, "Sn": 22.03}, "how_its_cells_were_made": "The learned potential PET-MAD-S 1.6 cooled 6 melts of about 100 atoms (starting temperature 3400 to 4000 K) at 75 to 87 K/ps, with its pressure corrected to DFT's, to 45% of their starting temperature, and then to 300 K in a few ps. VASP, in r²SCAN+rVV10 without spin, then relaxed each glass's atoms and volume at 0 K. Springs kept the hot anions from pairing. So fast a quench leaves more disorder than a real glass has, and the composition may really crystallise or unmix.", "cell": "Number 2 of 6. One cell's values scatter about the glass's.", "atoms_in_the_cell": {"In": 2, "O": 65, "Si": 9, "Sn": 22}, "structure": {"method": "A learned potential's quench, last relaxed in r²SCAN+rVV10 by our DFT code.", "cubic_cell_side_angstrom": 10.732, "positions_angstrom": {"In": [[2.53, 7.15, 8.88], [6.69, 3.05, 9.89]], "O": [[6.83, 5.45, 6.63], [9.47, 10.24, 4.7], [5.09, 1.77, 10.13], [8.22, 7.1, 8.59], [8.72, 7.89, 3.6], [6.6, 9.14, 2.07], [3.64, 4.18, 0.96], [4.3, 10.64, 7.36], [7.04, 5.43, 3.28], [0.35, 0.22, 6.65], [1.43, 10.1, 0.31], [0.82, 7.59, 10.38], [3.44, 8.52, 6.08], [7.82, 1.64, 0.53], [9.18, 8.76, 10.47], [5.92, 10.0, 10.53], [2.74, 3.47, 3.24], [2.05, 6.05, 6.0], [7.21, 10.29, 5.9], [10.29, 5.11, 9.97], [6.57, 7.97, 5.07], [10.44, 6.73, 2.01], [9.26, 1.99, 6.56], [7.27, 0.68, 3.14], [8.85, 4.7, 5.14], [10.3, 2.66, 0.55], [2.09, 2.01, 10.49], [6.51, 4.16, 1.1], [4.42, 3.41, 8.01], [0.08, 6.56, 7.98], [10.51, 4.34, 7.08], [0.67, 4.63, 4.04], [1.79, 9.03, 8.29], [0.5, 3.1, 8.83], [6.51, 2.5, 5.88], [3.45, 7.86, 10.63], [9.84, 8.99, 7.79], [2.05, 10.15, 4.68], [8.51, 3.21, 2.5], [8.03, 6.08, 0.79], [9.82, 0.81, 2.2], [4.28, 6.39, 4.11], [0.62, 2.03, 4.58], [7.95, 10.72, 8.46], [2.08, 0.94, 2.58], [5.86, 3.15, 3.39], [2.23, 1.28, 7.74], [0.4, 9.12, 2.65], [2.35, 6.89, 2.51], [5.27, 6.38, 1.45], [4.16, 1.63, 4.82], [4.6, 1.12, 1.92], [2.0, 5.11, 8.56], [9.2, 7.04, 6.09], [2.0, 3.37, 6.0], [6.08, 8.43, 7.91], [3.64, 9.22, 2.18], [6.32, 7.45, 10.27], [4.51, 4.19, 5.35], [4.21, 6.35, 7.79], [10.58, 0.76, 9.38], [6.06, 5.12, 9.71], [5.17, 9.84, 4.34], [0.5, 7.4, 4.51], [8.06, 3.55, 8.55]], "Si": [[6.49, 5.8, 0.44], [1.57, 3.35, 4.37], [9.12, 2.07, 1.52], [5.25, 2.83, 4.9], [0.5, 2.05, 10.11], [10.29, 7.8, 3.18], [9.49, 7.41, 7.63], [0.35, 4.86, 8.6], [7.07, 3.96, 2.65]], "Sn": [[5.1, 8.39, 0.94], [4.02, 1.59, 8.51], [3.78, 5.37, 2.51], [1.96, 8.46, 1.23], [2.29, 10.18, 6.75], [5.44, 9.32, 6.23], [7.59, 6.33, 4.9], [0.52, 2.23, 6.92], [9.73, 6.75, 0.18], [9.0, 10.7, 6.71], [7.4, 9.1, 9.41], [3.71, 0.13, 3.54], [6.17, 6.43, 8.23], [0.22, 9.56, 9.58], [0.33, 0.25, 3.62], [0.0, 5.66, 5.57], [2.65, 7.39, 4.59], [7.96, 3.58, 6.62], [3.38, 4.69, 6.91], [6.42, 0.43, 1.39], [7.46, 9.6, 3.95], [3.06, 2.35, 1.45]]}}, "density": {"method": "The volume that VASP's r²SCAN+rVV10 gave after the learned potential's quench.", "known_error": "It was 4% from the measured density (root mean square) in 45 oxide glasses and dense films.", "g_per_cm3": 5.55}, "thermal_conductivity": {"method": "Calculated by the harmonic theory of Allen and Feldman, in r²SCAN+rVV10 without spin, by our plane-wave PAW DFT code. That relaxed the cell's atoms again at its volume, to 0.003 eV/Å, and found its force constants by perturbation theory, at 500 eV and Γ. They were interpolated to 4×4×4 wavevectors, with the long-ranged forces of the Born charges. A mode's diffusivity sums its couplings to the others by the heat flux, and we gave that sum's delta function a Gaussian's standard deviation of 1.3 meV, which is four spacings of the lower half of the modes. The modes have Bose–Einstein statistics, and the structure is frozen at every temperature. Anharmonicity, the long free paths of sound waves, any electrons' heat and a film's interfaces are left out.", "known_error": "It usually reads low, and it failed its check on films. For about 55 bulk oxide glasses at room temperature, it gave a median 0.8 of the measured value, and 0.65 to 1.1 for eight in ten. About a quarter of those were measured as diffusivities, which we multiplied by our own heat capacities. For 19 oxide and nitride films the median was 0.8 too, but that range was 0.5 to 1.6, and it predicted the changes between one laboratory's films no better than assuming none. In–Zn and In–Ga–Zn oxides read 0.45 to 0.75, and no oxide of Hf or Zr could be checked. Other temperatures are nearly unchecked, and the cold values can be much lower still, as Si₃N₄'s was at 100 K.", "at_300_k_w_per_m_k": 0.746, "along_x_y_and_z_at_300_k_w_per_m_k": [0.766, 0.741, 0.733], "by_temperature_w_per_m_k": {"100 K": 0.409, "150 K": 0.544, "200 K": 0.636, "250 K": 0.701, "300 K": 0.746, "400 K": 0.804, "500 K": 0.837, "600 K": 0.857}}, "dielectric_response": {"method": "Perturbation theory in r²SCAN+rVV10 by our DFT code, on a shifted 2×2×2 mesh, with the ions' part from the harmonic modes at Γ. One soft mode can dominate that part in a cell.", "known_error": "These weren't themselves checked against measurements. In 356 oxide cells both constants were a median 2% above those of a method in VASP, whose static constant erred by about 25% against measured oxides. That one was 1.6 to 1.8 times too high for five of nine films with much La or Zr, and only 0.4 to 0.6 of the four highest measured constants, those of Nb₂O₅, SrTa₂O₆, LaLuO₃ and a bismuth borate.", "electronic_dielectric_constant": 3.76, "static_dielectric_constant": 11.4, "mean_born_charges_e": {"In": 3.38, "O": -1.95, "Si": 3.46, "Sn": 4.04}}, "run_times": ["r²SCAN+rVV10 relaxation, perturbation theory with a field and Allen–Feldman sums in our DFT code (98 atoms): 728 s on 16 vCPUs (AMD EPYC)."]}